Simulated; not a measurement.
{"formula": "VRh4Zn3", "space_group": "Pmmm", "property": "magnetic ground state among collinear orders", "method": {"name": "r²SCAN", "program": "dft", "known_error": "On metals of V to Ni other than oxides and halides in our tests, it told rightly whether a magnet has a net moment or is an antiferromagnet in 82 of 96, made strong magnets' net moments 14% too large on average, and gave moments to 13 of 22 that have no magnetic order. Its competing phases and elements may have used any of our builds. Put on one zero, their energies agreed within 0.13 meV per atom in nine of ten, but about one magnetic run in fifty ended in another state."}, "notes": ["The moments are spins alone, and a site's is that within a sphere whose radius is about 0.4 of its atom's shortest bond.", "The polarisation is averaged over about 0.1 eV.", "Moments that are too large can reverse the polarisation's sign, as they do in iron.", "In our tests r²SCAN made most magnetic metals' net moments too large, a few by over half. A weak moment can be several times too large, and even a large one may not be real."], "caution": "Some of these results are doubtful; see the notes after them.", "values": {"magnetic_order": "ferromagnetic", "kind_of_order_is_decided_in_this_method": false, "net_moment_μB_per_formula_unit": 0.36, "magnetisation_T": 0.039, "site_moments_μB": {"V": 0.4}, "spin_polarisation_at_fermi_level_percent": 14, "list_of_orders": [{"order": "parallel spins", "energy_meV_per_magnetic_atom": 0}, {"order": "spins opposed in all of the V–V pairs at 3.07 Å and all at 8.29 Å (0.2 μB on V)", "energy_meV_per_magnetic_atom": 2.8}, {"order": "spins opposed in none of the V–V pairs at 3.07 Å and all at 8.29 Å (0.3 μB on V)", "energy_meV_per_magnetic_atom": 4.1}, {"order": "no moments", "energy_meV_per_magnetic_atom": 4.3}]}, "structure": {"cell": {"a": 3.07, "b": 4.206, "c": 8.289}, "sites": [["V", "1a", 0, 0, 0], ["Rh", "1f", 0.5, 0.5, 0], ["Rh", "1h", 0.5, 0.5, 0.5], ["Rh", "2s", 0.5, 0, 0.2369], ["Zn", "1c", 0, 0, 0.5], ["Zn", "2r", 0, 0.5, 0.2527]], "relaxed_in": "r²SCAN", "starting_structure": "a calculated one from the Alexandria database"}, "ground_state": {"method": "r²SCAN", "program": "dft", "energy_above_hull_meV_per_atom": 24}, "notes_on_the_results": {"notes": ["By their coarse meshes of k-points, the list's energies can be several meV off.", "Another structure of this formula, one built by analogy with a form of ScRh₄Zn₃, in space group R-3m, lies 22 meV per atom below the crystal.", "The magnetic order is undecided, since the lowest states are too close to rank with confidence. One of them has no moments, and the values are for another. DFT often gives a metal weak moments that the real one lacks, so this one's may not be real.", "This is the lowest state found from 11 collinear starts. The list's distances and energies, per V, are from rougher runs with fewer k-points, on the structure relaxed from parallel spins. With the two compared states relaxed and with the full k-points, the best other state, which has no moments, lies 2.1 meV per V higher."]}}